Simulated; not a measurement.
{"formula": "Lu3Ga5O12", "space_group": "Ia-3d", "property": "spin–orbit splittings at the band edges", "method": {"name": "r²SCAN with spin–orbit coupling", "program": "dft", "known_error": "In our tests on 11 semiconductors with no atom heavier than tellurium, r²SCAN's split-off energies were typically 5% under the measured ones (in Carrier and Wei, arXiv:cond-mat/0403409), while its gaps are usually too narrow, and its spin splittings have had only one test against measurement (Sakano et al., arXiv:1205.3005)."}, "notes": ["The bands, and so the gap, were made self-consistent with spin–orbit coupling, with no atom moved.", "The crystal has an inversion, which with time reversal keeps every level twofold, so no band's spins are split.", "r²SCAN puts lutetium's filled 4f level too high, so it may form the valence top here or mix into it, where a real crystal's doesn't.", "The remaining notes are on the crystal's structure and ground state.", "The gap in r²SCAN is typically 20 to 30% too narrow, by our tests."], "values": {"r²SCAN_gap_without_the_coupling_eV": 4.05, "r²SCAN_gap_with_the_coupling_eV": 4.0, "valence_top_at": "Γ", "conduction_bottom_at": "Γ", "valence_spin_splitting_meV": 0, "valence_spin_splitting_coefficient_α_eV_Å": 0, "conduction_spin_splitting_meV": 0, "conduction_spin_splitting_coefficient_α_eV_Å": 0}, "measured": ["Measured: optical gap 5.53 eV (295 K, absorption onset)."], "structure": {"cell": {"a": 12.172}, "sites": [["Lu", "24c", 0.125, 0, 0.25], ["Ga", "16a", 0, 0, 0], ["Ga", "24d", 0.375, 0, 0.25], ["O", "96h", 0.0266, 0.0569, 0.6505]], "relaxed_in": "r²SCAN", "starting_structure": "a calculated one from the Materials Project"}, "ground_state": {"method": "r²SCAN", "program": "dft", "energy_above_hull_meV_per_atom": 0, "magnetic_order": "none"}, "notes_on_the_results": {"notes": ["Without the coupling, the valence edge at Γ is a threefold level. With it, the second pair of levels there lies under 1 meV lower than the first, and the third 3.5 meV lower. The closest fit to one threefold level has a split-off energy of 3.5 meV. That doesn't count as a value, since without the coupling another level lies only 45 meV beyond it, and may be among those pairs.", "Without the coupling, the conduction edge isn't a threefold level that lies clear of the other bands, so it gets no split-off energy."]}, "run_times": {"this_property": ["r²SCAN+SOC single point with band energies (80 atoms, 3×3×3 k-mesh, with a search for the band edges over many further k-points): 94 s on 16 vCPUs (AMD EPYC)."]}}